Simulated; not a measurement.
{"formula": "Ca2Zn2Si3", "space_group": "Cmcm", "property": "electric field gradients and quadrupole couplings", "method": {"name": "r²SCAN", "program": "dft", "known_error": "In our tests on 74 crystals, 83 quadrupole couplings of various elements lay typically 10% from the measured ones, and within 25% four times in five, though small ones can be far off."}, "notes": ["The gradients are for atoms at rest. Vzz is the tensor's principal value of largest size. A coupling is the size of eQVzz/h, for the isotope's tabulated quadrupole moment Q (Stone, IAEA, INDC(NDS)-0833, 2021). A site's number counts its element's sites in the structure's order."], "caution": "Some of these results are doubtful; see the notes after them.", "values": {"sites": {"Ca1": {"Vzz_1e21_V_per_m2": -1.15, "asymmetry": 0.16, "isotope": "43Ca", "quadrupole_coupling_size_MHz": 1.13, "highest_NQR_line_MHz": 0.241}, "Ca2": {"Vzz_1e21_V_per_m2": 0.87, "asymmetry": 0.02, "isotope": "43Ca", "quadrupole_coupling_size_MHz": 0.86, "highest_NQR_line_MHz": 0.184}, "Zn": {"Vzz_1e21_V_per_m2": -2.22, "asymmetry": 0.9, "Vzz_axis": "at 31° to its shortest bond (to Si)", "isotope": "67Zn", "quadrupole_coupling_size_MHz": 6.54, "highest_NQR_line_MHz": 1.76}, "Si1": {"Vzz_1e21_V_per_m2": -2.63, "asymmetry": 0.54}, "Si2": {"Vzz_1e21_V_per_m2": -2.73, "asymmetry": 0.42}}}, "structure": {"cell": {"a": 4.451, "b": 18.003, "c": 6.662}, "sites": [["Ca", "4c", 0, 0.0501, 0.25], ["Ca", "4c", 0, 0.8451, 0.25], ["Zn", "8f", 0, 0.3131, 0.5583], ["Si", "4c", 0, 0.2241, 0.25], ["Si", "8f", 0, 0.4412, 0.0737]], "relaxed_in": "r²SCAN", "starting_structure": "a calculated one from the Alexandria database"}, "ground_state": {"method": "r²SCAN", "program": "dft", "energy_above_hull_meV_per_atom": 56, "magnetic_order": "none"}, "notes_on_the_results": {"notes": ["At Ca1, Ca2, Si1 and Si2, a coarser mesh of k-points may change the gradient by up to a quarter, or by 0.04 × 10²¹ V/m² where it is small.", "Where the asymmetry is near 1, Vzz's sign and axis say little."]}, "run_times": {"this_property": ["r²SCAN single point with electric field gradients, 2 runs (14 atoms): 9 s (360 k-points) and 13 s (750 k-points) on 16 vCPUs (AMD EPYC)."]}}